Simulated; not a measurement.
{"formula": "CrTa2Te6", "space_group": "C2/m", "property": "Bader charges", "method": {"name": "r²SCAN+rVV10, with Bader's analysis of the density", "program": "our DFT code", "known_error": "In our tests on over 100 crystals, our DFT code's and VASP's mean charges of an element differed by 0.01 e in the median, and by about 0.3 e at most, in perchlorates, where our DFT code's match a calculation with all the electrons."}, "notes": ["Sites are numbered by element in the order of the structure's list, and are given only where an element's atoms differ by 0.05 e or more.", "A Bader charge is not an oxidation state: in a salt it's usually smaller, and in an alloy it also counts how the atoms share the space.", "Our own script averages the atoms' charges, and gives any maximum of the density on a bond between two like atoms of a non-metal or metalloid to those atoms.", "Electrons between the atoms, as in an electride, count as an atom's unless the density has a maximum there.", "The values leave out spin–orbit coupling.", "The remaining notes are on the crystal's structure and ground state.", "r²SCAN+rVV10 can give a metal moments that are too large, or that the real one lacks, and can choose the wrong order."], "caution": "The crystal's structure or ground state is in some doubt; see the notes after the results.", "structure": {"cell": {"a": 14.792, "b": 3.736, "c": 18.824, "beta": 109.85}, "sites": [["Cr", "4i", 0.0015, 0, 0.755], ["Ta", "4i", 0.3116, 0, 0.5698], ["Ta", "4i", 0.3375, 0, 0.0879], ["Te", "4i", 0.02, 0, 0.9038], ["Te", "4i", 0.0351, 0, 0.3963], ["Te", "4i", 0.3085, 0, 0.9301], ["Te", "4i", 0.3251, 0, 0.4267], ["Te", "4i", 0.3608, 0, 0.2371], ["Te", "4i", 0.3613, 0, 0.7314]], "relaxed_in": "r²SCAN+rVV10", "starting_structure": "a calculated one from the Alexandria database"}, "values": {"mean_charges_e": {"Cr": 0.95, "Ta": 1.31, "Te": -0.6}, "charges_of_unlike_sites_e": {"Ta1": 1.25, "Ta2": 1.38, "Te1": -0.61, "Te2": -0.57, "Te3": -0.63, "Te4": -0.63, "Te5": -0.58, "Te6": -0.57}, "mean_basin_volumes_Å3": {"Cr": 11.9, "Ta": 15.8, "Te": 33.5}}, "ground_state": {"method": "r²SCAN+rVV10", "program": "our DFT code", "energy_above_hull_meV_per_atom": 27, "magnetic_order": "antiferromagnetic", "kind_of_order_is_decided_in_this_method": false}, "notes_on_the_results": {"notes": ["The remaining notes are on the crystal's structure and ground state.", "The crystal's relaxation began in space group C2/m with 9 atoms in the primitive cell, and didn't keep that symmetry.", "The magnetic order is undecided, since the lowest states are too close to rank with confidence."]}, "run_times": {"this_property": ["Our DFT code, r²SCAN+rVV10 single point with Bader charges (36 atoms, 160 k-points, spin-polarised): 11 min on 16 vCPUs (AMD EPYC)."]}}